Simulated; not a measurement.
{"material": "amorphous Y₀.₇P₀.₃O₁.₈ on monolayer WSe₂", "family": "amorphous insulators on monolayer channels", "design": {"channel": "WSe2", "host": "Y", "guest": "P", "share": 0.3, "nitrogen": 0}, "what": "one periodic stack of amorphous Y₀.₇P₀.₃O₁.₈ and monolayer WSe₂, with two interfaces", "formula": "W12Y31H8O83P13Se24", "method": "A stack is periodic, with one perfect trigonal prismatic sheet of 12 formula units between the two faces of a film of the insulator. The film was melted and quenched alone by the learned potential PET-MAD, with every mass set to 25 u, and four hydrogens on each face, which extra anions balance (two H₂O in an oxide). Restraints kept it within 21 Å, the anions apart, and each hydrogen on an anion near its face. That potential, with D3's dispersion, laid the sheet on the film and set the stack's height. Then r²SCAN+rVV10 relaxed its atoms for up to about eight steps at Γ, and r²SCAN at one other k-point lined up the sheet and the film's middle by the potentials at their atoms. The insulator's edges are medians over 6 cells of the glass alone, which PET-MAD quenched and r²SCAN relaxed. They are from PBE0 with 1/ε∞ of exact exchange, in one snapshot of PET-MAD's zero-point and 300 K vibrations. The sheet is cut from the 2H crystal, as r²SCAN+rVV10 relaxes that. Its edges are the free sheet's in HSE06, each moved as spin–orbit coupling moves r²SCAN's. The code is our DFT code, but for the crystal, the spin–orbit shifts and the glass's ε∞, which are VASP's.", "check_against_measurements": {"summary": "This method failed its check, against 20 barriers for holes by photoemission on MoS₂ and WS₂ of one or more layers. A change of insulator was 1.31 eV off (root mean square), where 0.5 was allowed and predicting no change gives 1.28. The values were 1.0 eV off, and the worst, one each of TiO₂ and ZnO, 2.5 eV. Three changes of channel on silica were 0.95 eV off, against 0.57. Six conduction edges by internal photoemission were from 0.4 eV too low to 1.4 eV too high. These figures are from before hydrogen was tethered to the anions in the melt. The channel's gap, which the barrier for electrons subtracts, is unchecked, as are the density, the permittivity and the bonds.", "properties": {}}, "caveats": ["The barriers rest on the dipoles of the film's faces, which the potential and the assumed amount of hydrogen set, and the standard errors leave that out. The potential feels no long-range field, and nothing keeps a film unpolarised. So a stack's barriers are for the film's middle, between faces whose own can differ by 2 eV. An insulator that is grown on a sheet may meet it quite differently, and its screening of the sheet's gap isn't included.", "A stack has a gap if r²SCAN gives it over 0.3 eV at its one k-point. The others are averaged in, and the mean is unsound if they are the majority.", "By our own rule, a cell is partly crystallised if its cations' strongest Bragg peak is over half a perfect crystal's. Glassy ones have 0.15 to 0.4 of it, and some lie between.", "The hybrid's gaps of these glasses can miss those of real films by about 2 eV either way. Silica's is 9.9 eV against a measured 8.9 (Afanas'ev and Stesmans, 2000).", "The quick quench leaves defects in some films, such as molecules of water, or silicon with under four anions."], "this_stack": {"electron_barrier_ev": 4.428, "hole_barrier_ev": 0.869, "r2scan_gap_at_one_k_point_ev": 1.221}, "mean_of_all_stacks": {"electron_barrier_ev": 3.003, "hole_barrier_ev": 2.295, "percent_with_a_gap": 81.25}, "partly_crystallised": false, "strongest_bragg_peak_of_the_cations": 0.208, "closest_pair_across_without_hydrogen": {"atoms": "Se–O", "angstrom": 1.71}, "hydrogens_on_no_anion": 0, "oxygens_with_two_or_more_hydrogens": 1, "quench_ps": 14.7, "structure_from_learned_potential": {"lattice_angstrom": [[11.424, 0.0, 0.0], [-5.712, 9.894, 0.0], [0.0, 0.0, 25.947]], "sites_fractional": [["W", 0.1612, 0.691, 0.0575], ["Se", 0.8266, 0.3575, 0.9934], ["Se", 0.8274, 0.3556, 0.1219], ["W", 0.3272, 0.0236, 0.0571], ["Se", 0.9928, 0.6898, 0.9938], ["Se", 0.9946, 0.6909, 0.1217], ["W", 0.1595, 0.1891, 0.0577], ["Se", 0.8277, 0.857, 0.9931], ["Se", 0.826, 0.8573, 0.1218], ["W", 0.3261, 0.5233, 0.0566], ["Se", 0.9942, 0.1897, 0.9931], ["Se", 0.9932, 0.1903, 0.1214], ["W", 0.4934, 0.8596, 0.0562], ["Se", 0.1595, 0.5244, 0.993], ["Se", 0.1602, 0.5226, 0.1206], ["W", 0.4942, 0.356, 0.058], ["Se", 0.1596, 0.023, 0.9934], ["Se", 0.1606, 0.0235, 0.1217], ["W", 0.6612, 0.6911, 0.0572], ["Se", 0.3272, 0.3551, 0.9939], ["Se", 0.3266, 0.3579, 0.1213], ["W", 0.8267, 0.0234, 0.0573], ["Se", 0.4936, 0.691, 0.9927], ["Se", 0.4922, 0.6926, 0.1195], ["W", 0.6596, 0.1901, 0.0575], ["Se", 0.3257, 0.8572, 0.9924], ["Se", 0.3272, 0.857, 0.1211], ["W", 0.8268, 0.5229, 0.0585], ["Se", 0.4938, 0.1909, 0.9931], ["Se", 0.4926, 0.1886, 0.1218], ["W", 0.993, 0.8575, 0.0578], ["Se", 0.662, 0.5227, 0.9947], ["Se", 0.6593, 0.5241, 0.1222], ["W", 0.9933, 0.3558, 0.0567], ["Se", 0.6617, 0.0256, 0.9926], ["Se", 0.6594, 0.0233, 0.1213], ["O", 0.7076, 0.9445, 0.382], ["O", 0.0849, 0.1606, 0.5511], ["O", 0.8173, 0.6333, 0.5663], ["Y", 0.3205, 0.0139, 0.7359], ["O", 0.1516, 0.6148, 0.5124], ["Y", 0.2956, 0.5945, 0.7413], ["O", 0.3932, 0.9604, 0.537], ["O", 0.2009, 0.4101, 0.5052], ["O", 0.8139, 0.1929, 0.3341], ["P", 0.6364, 0.6044, 0.8721], ["O", 0.2162, 0.9482, 0.3041], ["O", 0.539, 0.5272, 0.6907], ["O", 0.2043, 0.4117, 0.37], ["O", 0.1873, 0.7128, 0.6174], ["O", 0.515, 0.8821, 0.6138], ["O", 0.5086, 0.8909, 0.8355], ["Y", 0.0033, 0.5975, 0.2403], ["O", 0.0944, 0.8236, 0.5371], ["Y", 0.8039, 0.8218, 0.4022], ["Y", 0.6218, 0.2974, 0.5567], ["P", 0.3219, 0.474, 0.331], ["Y", 0.9688, 0.271, 0.5278], ["P", 0.0411, 0.0911, 0.6052], ["O", 0.3648, 0.8556, 0.3209], ["Y", 0.9976, 0.3439, 0.6734], ["O", 0.8784, 0.9135, 0.803], ["O", 0.6241, 0.4005, 0.6251], ["Y", 0.6746, 0.8856, 0.7917], ["O", 0.6313, 0.1262, 0.5975], ["O", 0.3073, 0.931, 0.8229], ["Y", 0.1152, 0.7257, 0.3612], ["Y", 0.4629, 0.1504, 0.4267], ["O", 0.4192, 0.0218, 0.6539], ["O", 0.4389, 0.717, 0.5122], ["O", 0.1633, 0.3738, 0.7201], ["P", 0.3664, 0.9854, 0.2998], ["O", 0.7706, 0.1029, 0.5053], ["O", 0.5135, 0.9879, 0.4418], ["O", 0.976, 0.162, 0.6343], ["O", 0.6732, 0.2675, 0.4007], ["O", 0.5521, 0.7275, 0.7362], ["Y", 0.696, 0.2928, 0.313], ["O", 0.6835, 0.8005, 0.5101], ["O", 0.1221, 0.016, 0.7678], ["P", 0.3682, 0.8399, 0.8119], ["O", 0.9558, 0.6262, 0.6527], ["O", 0.5106, 0.5404, 0.508], ["O", 0.0639, 0.9218, 0.8578], ["O", 0.173, 0.906, 0.4199], ["O", 0.3482, 0.2139, 0.7217], ["O", 0.5947, 0.8863, 0.2629], ["P", 0.1084, 0.6954, 0.668], ["O", 0.7224, 0.7028, 0.3304], ["Y", 0.2494, 0.8185, 0.4844], ["O", 0.8305, 0.6846, 0.4513], ["O", 0.2083, 0.1317, 0.3933], ["O", 0.004, 0.9734, 0.4519], ["Y", 0.7857, 0.4758, 0.4416], ["Y", 0.2345, 0.2687, 0.771], ["O", 0.3316, 0.4125, 0.5942], ["O", 0.6093, 0.7148, 0.8527], ["O", 0.287, 0.2021, 0.2425], ["O", 0.0074, 0.1696, 0.2796], ["O", 0.4578, 0.1064, 0.3357], ["O", 0.9877, 0.5511, 0.4069], ["O", 0.1705, 0.3793, 0.8975], ["P", 0.7719, 0.6114, 0.309], ["O", 0.5426, 0.3133, 0.4809], ["Y", 0.3419, 0.6883, 0.2587], ["Y", 0.3412, 0.5526, 0.8717], ["O", 0.9639, 0.2975, 0.4439], ["O", 0.3966, 0.2058, 0.5757], ["Y", 0.7639, 0.1425, 0.422], ["O", 0.93, 0.6869, 0.3028], ["Y", 0.1376, 0.0998, 0.3119], ["P", 0.0296, 0.9979, 0.8136], ["Y", 0.8952, 0.8157, 0.5246], ["Y", 0.1411, 0.498, 0.4407], ["O", 0.5564, 0.1461, 0.7503], ["Y", 0.3296, 0.3177, 0.5211], ["Y", 0.471, 0.4101, 0.249], ["O", 0.6616, 0.7461, 0.648], ["O", 0.3497, 0.2109, 0.8426], ["Y", 0.2589, 0.9854, 0.5883], ["Y", 0.0213, 0.3536, 0.3076], ["O", 0.4066, 0.4044, 0.3307], ["P", 0.5449, 0.0147, 0.6369], ["O", 0.3386, 0.4798, 0.7996], ["Y", 0.2698, 0.5573, 0.5739], ["O", 0.2539, 0.0949, 0.4815], ["O", 0.2683, 0.7171, 0.4134], ["O", 0.795, 0.2804, 0.7092], ["O", 0.8325, 0.4091, 0.5188], ["O", 0.7083, 0.5547, 0.2561], ["O", 0.1556, 0.8337, 0.6918], ["O", 0.4208, 0.0124, 0.2452], ["Y", 0.8047, 0.0068, 0.3045], ["P", 0.6833, 0.1496, 0.7322], ["O", 0.4063, 0.6283, 0.3367], ["O", 0.5053, 0.4957, 0.8955], ["P", 0.5395, 0.6618, 0.6818], ["Y", 0.4799, 0.8178, 0.3874], ["Y", 0.4064, 0.3199, 0.6471], ["Y", 0.5796, 0.9473, 0.5314], ["O", 0.9399, 0.941, 0.5962], ["O", 0.0689, 0.1408, 0.8317], ["O", 0.8842, 0.394, 0.2628], ["O", 0.7327, 0.4912, 0.3466], ["O", 0.0436, 0.4296, 0.5959], ["O", 0.9431, 0.9516, 0.3403], ["O", 0.7431, 0.0918, 0.7703], ["O", 0.6355, 0.0369, 0.686], ["Y", 0.988, 0.59, 0.563], ["P", 0.1517, 0.0264, 0.437], ["O", 0.3731, 0.8326, 0.7522], ["Y", 0.749, 0.6059, 0.6423], ["O", 0.3985, 0.6304, 0.6629], ["O", 0.5516, 0.6948, 0.4314], ["O", 0.2539, 0.4482, 0.2765], ["O", 0.1968, 0.6724, 0.2048], ["O", 0.2793, 0.6884, 0.8291], ["O", 0.13, 0.5971, 0.3023], ["O", 0.4798, 0.6047, 0.2261], ["O", 0.1669, 0.1041, 0.6328], ["O", 0.5692, 0.2848, 0.2448], ["P", 0.5461, 0.6798, 0.4908], ["O", 0.1171, 0.5897, 0.7029], ["H", 0.3085, 0.1376, 0.2277], ["H", 0.5686, 0.9494, 0.2497], ["H", 0.5101, 0.1877, 0.2387], ["H", 0.5695, 0.6822, 0.2273], ["H", 0.1404, 0.9104, 0.8479], ["H", 0.2811, 0.1771, 0.869], ["H", 0.1132, 0.2927, 0.8814], ["H", 0.3782, 0.1441, 0.8402]]}, "structure_after_r2scan": {"lattice_angstrom": [[11.424, 0.0, 0.0], [-5.712, 9.894, 0.0], [0.0, 0.0, 25.947]], "sites_fractional": [["W", 0.1677, 0.748, 0.0646], ["Se", 0.8321, 0.4047, 0.0019], ["Se", 0.8303, 0.4044, 0.1322], ["W", 0.3341, 0.0699, 0.0656], ["Se", 0.9962, 0.7379, 0.0007], ["Se", 0.0004, 0.7395, 0.131], ["W", 0.1654, 0.2378, 0.0669], ["Se", 0.8315, 0.9046, 0.0024], ["Se", 0.832, 0.9038, 0.1314], ["W", 0.3417, 0.5716, 0.0664], ["Se", 0.9994, 0.2371, 0.0019], ["Se", 0.9995, 0.2356, 0.1328], ["W", 0.4982, 0.9045, 0.0653], ["Se", 0.1659, 0.5693, 0.0055], ["Se", 0.1696, 0.5786, 0.1231], ["W", 0.4969, 0.4027, 0.0668], ["Se", 0.165, 0.0708, 0.0022], ["Se", 0.1662, 0.0696, 0.1302], ["W", 0.6645, 0.7386, 0.0668], ["Se", 0.3321, 0.4014, 0.0015], ["Se", 0.3318, 0.4023, 0.132], ["W", 0.8349, 0.0722, 0.0672], ["Se", 0.5006, 0.7382, 0.0005], ["Se", 0.5006, 0.743, 0.131], ["W", 0.6672, 0.2386, 0.0669], ["Se", 0.3352, 0.9071, 0.9993], ["Se", 0.3339, 0.9057, 0.1306], ["W", 0.8338, 0.5715, 0.0669], ["Se", 0.5013, 0.2391, 0.0021], ["Se", 0.4986, 0.2359, 0.1302], ["W", 0.9971, 0.903, 0.0664], ["Se", 0.6659, 0.5703, 0.0033], ["Se", 0.6657, 0.5714, 0.1307], ["W", 0.9918, 0.397, 0.0673], ["Se", 0.669, 0.0732, 0.0022], ["Se", 0.6647, 0.0695, 0.1309], ["O", 0.7048, 0.9325, 0.3813], ["O", 0.0623, 0.1118, 0.546], ["O", 0.8275, 0.6287, 0.5554], ["Y", 0.3149, 0.0092, 0.7372], ["O", 0.1562, 0.6024, 0.51], ["Y", 0.2857, 0.5805, 0.7339], ["O", 0.4081, 0.9407, 0.5419], ["O", 0.1974, 0.3855, 0.5042], ["O", 0.8128, 0.1822, 0.3352], ["P", 0.6414, 0.6012, 0.8674], ["O", 0.2161, 0.9321, 0.3005], ["O", 0.5364, 0.5147, 0.6795], ["O", 0.2047, 0.4068, 0.3684], ["O", 0.1849, 0.699, 0.6135], ["O", 0.5124, 0.8752, 0.628], ["O", 0.4788, 0.838, 0.837], ["Y", 0.9741, 0.5769, 0.2405], ["O", 0.1091, 0.8203, 0.5339], ["Y", 0.8019, 0.8067, 0.3979], ["Y", 0.6208, 0.2636, 0.5521], ["P", 0.3225, 0.4662, 0.33], ["Y", 0.9668, 0.2422, 0.5283], ["P", 0.0295, 0.0581, 0.6029], ["O", 0.3695, 0.8441, 0.3208], ["Y", 0.9834, 0.3202, 0.6701], ["O", 0.8664, 0.9163, 0.7907], ["O", 0.632, 0.3891, 0.6145], ["Y", 0.655, 0.8728, 0.7808], ["O", 0.6482, 0.1188, 0.609], ["O", 0.2974, 0.911, 0.8198], ["Y", 0.1188, 0.7082, 0.359], ["Y", 0.457, 0.1409, 0.4217], ["O", 0.4303, 0.0324, 0.66], ["O", 0.4468, 0.7068, 0.5125], ["O", 0.1523, 0.3608, 0.715], ["P", 0.3661, 0.9695, 0.2975], ["O", 0.7497, 0.0926, 0.51], ["O", 0.4903, 0.9716, 0.4368], ["O", 0.9714, 0.1408, 0.6292], ["O", 0.671, 0.2556, 0.4003], ["O", 0.5449, 0.7138, 0.7231], ["Y", 0.6928, 0.2766, 0.315], ["O", 0.6921, 0.7902, 0.5092], ["O", 0.1135, 0.0044, 0.7631], ["P", 0.3502, 0.8148, 0.8073], ["O", 0.9537, 0.6252, 0.6463], ["O", 0.5161, 0.5298, 0.5087], ["O", 0.0334, 0.9037, 0.8511], ["O", 0.1715, 0.8864, 0.4172], ["O", 0.342, 0.2058, 0.7182], ["O", 0.5919, 0.8726, 0.2583], ["P", 0.104, 0.6857, 0.6633], ["O", 0.7139, 0.6868, 0.3247], ["Y", 0.2665, 0.8131, 0.4834], ["O", 0.8435, 0.6773, 0.4447], ["O", 0.2109, 0.1111, 0.3858], ["O", 0.0059, 0.9627, 0.4444], ["Y", 0.7854, 0.4639, 0.4396], ["Y", 0.2278, 0.2614, 0.7669], ["O", 0.328, 0.3842, 0.5912], ["O", 0.6187, 0.7034, 0.8376], ["O", 0.2929, 0.197, 0.2418], ["O", 0.0065, 0.1644, 0.2789], ["O", 0.4582, 0.0949, 0.3313], ["O", 0.9828, 0.5141, 0.395], ["O", 0.192, 0.4181, 0.9044], ["P", 0.7706, 0.5979, 0.3084], ["O", 0.5377, 0.2973, 0.4794], ["Y", 0.3585, 0.6824, 0.2594], ["Y", 0.3549, 0.5706, 0.8624], ["O", 0.9593, 0.2677, 0.4457], ["O", 0.3972, 0.1788, 0.5728], ["Y", 0.757, 0.1276, 0.4238], ["O", 0.9295, 0.6726, 0.3083], ["Y", 0.1303, 0.0809, 0.3068], ["P", 0.015, 0.9904, 0.8061], ["Y", 0.9153, 0.8177, 0.519], ["Y", 0.132, 0.4748, 0.4409], ["O", 0.5537, 0.1545, 0.7577], ["Y", 0.339, 0.2993, 0.5185], ["Y", 0.4767, 0.401, 0.2517], ["O", 0.6376, 0.7256, 0.631], ["O", 0.3473, 0.2024, 0.8344], ["Y", 0.2635, 0.9597, 0.5923], ["Y", 0.0187, 0.3439, 0.309], ["O", 0.4095, 0.3993, 0.3318], ["P", 0.5516, 0.0132, 0.648], ["O", 0.3352, 0.4744, 0.7941], ["Y", 0.264, 0.5301, 0.5707], ["O", 0.2558, 0.0836, 0.4747], ["O", 0.2631, 0.6939, 0.4126], ["O", 0.7959, 0.2711, 0.7176], ["O", 0.8327, 0.3956, 0.5136], ["O", 0.7306, 0.5464, 0.2523], ["O", 0.1618, 0.8278, 0.6856], ["O", 0.4186, 0.9896, 0.2424], ["Y", 0.8011, 0.9995, 0.3033], ["P", 0.6793, 0.1497, 0.7438], ["O", 0.4074, 0.6222, 0.3347], ["O", 0.5131, 0.5151, 0.8979], ["P", 0.5265, 0.6432, 0.6698], ["Y", 0.4779, 0.8048, 0.3904], ["Y", 0.4138, 0.3005, 0.6425], ["Y", 0.5886, 0.9211, 0.5465], ["O", 0.9227, 0.907, 0.5989], ["O", 0.0628, 0.1334, 0.826], ["O", 0.8802, 0.3837, 0.2651], ["O", 0.7186, 0.4746, 0.3447], ["O", 0.0373, 0.4085, 0.5926], ["O", 0.9357, 0.9358, 0.3344], ["O", 0.7269, 0.089, 0.7855], ["O", 0.6313, 0.0275, 0.7001], ["Y", 0.9884, 0.5748, 0.5585], ["P", 0.1532, 0.0099, 0.431], ["O", 0.3806, 0.8271, 0.7487], ["Y", 0.745, 0.6005, 0.6287], ["O", 0.3809, 0.6041, 0.6538], ["O", 0.557, 0.6817, 0.4312], ["O", 0.2589, 0.4436, 0.2751], ["O", 0.1751, 0.604, 0.1882], ["O", 0.2476, 0.6621, 0.817], ["O", 0.1412, 0.6104, 0.2872], ["O", 0.4947, 0.5981, 0.228], ["O", 0.1587, 0.0751, 0.6281], ["O", 0.5723, 0.2744, 0.2445], ["P", 0.5538, 0.6691, 0.4908], ["O", 0.1057, 0.5776, 0.6987], ["H", 0.3184, 0.1328, 0.2297], ["H", 0.5638, 0.9363, 0.2473], ["H", 0.5145, 0.1781, 0.2372], ["H", 0.5852, 0.6752, 0.2293], ["H", 0.105, 0.8844, 0.8423], ["H", 0.2854, 0.1318, 0.8575], ["H", 0.1279, 0.3283, 0.8927], ["H", 0.4244, 0.1894, 0.8302]]}, "definitions": "The barrier for holes is the channel's valence edge less the insulator's, and that for electrons is the insulator's conduction edge less the channel's. By our own rule, the glass's valence edge passes over one filled level for every 20 anions, which in oxides usually puts it 0.2 to 0.7 eV under the highest, and with nitrogen can put it further. Its conduction edge passes over up to as many empty levels that are spread over fewer than ten atoms.", "run_times": ["r²SCAN and HSE06 on the channel in our DFT code, 2 runs (3 to 12 atoms): 24 to 45 s each on 16 vCPUs (AMD EPYC, Intel Xeon).", "melt, quench and vibrations of the glass with PET-MAD, 6 runs (101 atoms): 1,452 to 2,289 s each on 4 vCPUs (AMD EPYC).", "r²SCAN relaxation of the glass in our DFT code, 6 runs (101 atoms): 129 to 437 s each on 16 vCPUs (AMD EPYC).", "levels of the glass in our DFT code, once with HSE06 and twice with dielectric-dependent PBE0, 6 runs (101 atoms): 184 to 382 s each on 16 vCPUs (AMD EPYC).", "melt and quench of the film with PET-MAD, 16 runs (135 atoms): 2,142 to 3,860 s each on 4 vCPUs (AMD EPYC).", "relaxation of the sheet on the film with PET-MAD and D3, 16 runs (171 atoms): 523 to 756 s each on 4 vCPUs (AMD EPYC).", "r²SCAN+rVV10 relaxation of the stack in our DFT code, 16 runs (171 atoms): 76 to 296 s each on 16 vCPUs (AMD EPYC, Intel Xeon)."]}